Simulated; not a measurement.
{"formula": "HfTi2Pd4Sb4", "space_group": "I-42m", "property": "infrared spectrum", "method": {"name": "r²SCAN, from the harmonic vibrations at Γ and the Born charges", "program": "dft", "known_error": "In our tests of r²SCAN on 200 measured infrared and Raman lines of 41 crystals, half of the frequencies were within 1.6% and nine in ten within 7%, soft ones worst, but no intensity was compared with a measurement."}, "notes": ["By symmetry, the optical modes are 3A1 + 2B1, seen in Raman spectra alone; 5B2 + 9E, seen in both Raman and infrared spectra; and 2A2, seen in neither.", "Only a few kinds of bond are examined in naming a mode's motion, so it may also stretch others.", "The lines are at their harmonic, transverse frequencies. Stability away from Γ wasn't calculated. Intensities are areas, averaged over directions and for a mole of the formula as it's written. A relative one has the largest as 100, and is null where symmetry forbids the line. Brackets give the direction of the field that is absorbed. Only the main shares of the kinetic energy are given.", "The values leave out spin–orbit coupling."], "caution": "Some of these results are doubtful; see the notes after them.", "values": {"infrared_active_lines": 14, "strongest_line_cm-1": 212, "its_intensity_km_per_mol": 645, "total_intensity_km_per_mol": 2071, "highest_polar_longitudinal_frequency_cm-1": 243, "lines": [{"frequency_cm-1": 90, "symmetry": "E (⊥ c)", "relative_intensity": 0, "raman_active": true, "kinetic_energy": "Sb 61%, Pd 38%"}, {"frequency_cm-1": 101, "symmetry": "E (⊥ c)", "relative_intensity": 8, "raman_active": true, "kinetic_energy": "Pd 45%, Sb 30%, Hf 24%"}, {"frequency_cm-1": 101, "symmetry": "A2", "relative_intensity": null, "raman_active": false, "kinetic_energy": "Pd 50%, Sb 50%"}, {"frequency_cm-1": 102, "symmetry": "A1", "relative_intensity": null, "raman_active": true, "kinetic_energy": "Sb 67%, Pd 33%"}, {"frequency_cm-1": 116, "symmetry": "E (⊥ c)", "relative_intensity": 0, "raman_active": true, "kinetic_energy": "Sb 63%, Pd 18%, Hf 18%"}, {"frequency_cm-1": 122, "symmetry": "B2 (∥ c)", "relative_intensity": 0, "raman_active": true, "kinetic_energy": "Hf 47%, Sb 42%"}, {"frequency_cm-1": 135, "symmetry": "B1", "relative_intensity": null, "raman_active": true, "kinetic_energy": "Pd 96%", "motion": "stretches Pd–Sb"}, {"frequency_cm-1": 143, "symmetry": "E (⊥ c)", "relative_intensity": 12, "raman_active": true, "kinetic_energy": "Sb 42%, Hf 23%, Pd 20%"}, {"frequency_cm-1": 146, "symmetry": "B2 (∥ c)", "relative_intensity": 1, "raman_active": true, "kinetic_energy": "Sb 50%, Pd 26%, Hf 20%"}, {"frequency_cm-1": 163, "symmetry": "E (⊥ c)", "relative_intensity": 1, "raman_active": true, "kinetic_energy": "Sb 46%, Pd 28%, Ti 24%", "motion": "stretches Pd–Sb"}, {"frequency_cm-1": 168, "symmetry": "A1", "relative_intensity": null, "raman_active": true, "kinetic_energy": "Pd 99%", "motion": "stretches Pd–Sb"}, {"frequency_cm-1": 179, "symmetry": "B2 (∥ c)", "relative_intensity": 0, "raman_active": true, "kinetic_energy": "Pd 55%, Sb 34%", "motion": "stretches Pd–Sb"}, {"frequency_cm-1": 184, "symmetry": "A2", "relative_intensity": null, "raman_active": false, "kinetic_energy": "Sb 50%, Pd 50%", "motion": "stretches Pd–Sb"}, {"frequency_cm-1": 185, "symmetry": "E (⊥ c)", "relative_intensity": 3, "raman_active": true, "kinetic_energy": "Sb 56%, Pd 28%", "motion": "stretches Pd–Sb"}, {"frequency_cm-1": 192, "symmetry": "B2 (∥ c)", "relative_intensity": 34, "raman_active": true, "kinetic_energy": "Pd 64%, Sb 20%, Hf 15%", "motion": "stretches Pd–Sb"}, {"frequency_cm-1": 205, "symmetry": "A1", "relative_intensity": null, "raman_active": true, "kinetic_energy": "Pd 68%, Sb 32%", "motion": "stretches Pd–Sb"}, {"frequency_cm-1": 212, "symmetry": "E (⊥ c)", "relative_intensity": 100, "raman_active": true, "kinetic_energy": "Pd 59%, Sb 26%", "motion": "stretches Pd–Sb"}, {"frequency_cm-1": 226, "symmetry": "E (⊥ c)", "relative_intensity": 83, "raman_active": true, "kinetic_energy": "Ti 71%, Pd 16%"}, {"frequency_cm-1": 227, "symmetry": "B2 (∥ c)", "relative_intensity": 77, "raman_active": true, "kinetic_energy": "Ti 71%, Pd 15%"}, {"frequency_cm-1": 228, "symmetry": "B1", "relative_intensity": null, "raman_active": true, "kinetic_energy": "Ti 96%"}, {"frequency_cm-1": 243, "symmetry": "E (⊥ c)", "relative_intensity": 0, "raman_active": true, "kinetic_energy": "Ti 67%, Sb 22%"}]}, "structure": {"cell": {"a": 6.233, "c": 12.271}, "sites": [["Hf", "2a", 0, 0, 0], ["Ti", "4d", 0, 0.5, 0.25], ["Pd", "8i", 0.2405, 0.2405, 0.1317], ["Sb", "4c", 0, 0.5, 0], ["Sb", "4e", 0, 0, 0.2608]], "relaxed_in": "r²SCAN", "starting_structure": "a calculated one from the Open Quantum Materials Database"}, "ground_state": {"method": "r²SCAN", "program": "dft", "energy_above_hull_meV_per_atom": 5, "magnetic_order": "none"}, "notes_on_the_results": {"notes": ["The second strongest line, at 226 cm⁻¹, is 83% as strong as the strongest, so a small error could make them change places.", "The Born charges, as means over directions and each element's atoms, are 3.04 for Hf, 2.54 for Ti, −3.00 for Pd and 0.97 for Sb. A line's dipole needn't follow from the mean Born charges, since their principal values run from 0.28 to 1.42 for Sb.", "The remaining notes are on the crystal's structure and ground state.", "Without spin–orbit coupling, a narrow gap in r²SCAN of a compound of Sb, Te, Hg or Tl can be too wide as well as too narrow."]}, "run_times": {"this_property": ["r²SCAN DFPT Γ-point phonons, permittivity and Born charges with their ground state (11 atoms, 5×5×5 k-mesh, further k-points of its own for the field's response): 54 s on 16 vCPUs (AMD EPYC)."]}}